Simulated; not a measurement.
{"subject": "A step of wet etching: the Si–P bond of Si(OH)₃–PH₂, attacked in water by HO₂⁻, as an oxidant, with 3 further water molecules", "context": "The cluster is a free molecule that stands for one site of phosphorus-doped silicon, with no lattice to hold it. The etchant is met in the SC-1 clean. Clusters and etchants are crossed systematically, so this needn't be a workable etch, and one step's rate isn't a film's etch rate.", "cluster_smiles": "O[Si:1](O)(O)[PH2:2]", "etchant_smiles": "[O-:3][OH:4]", "numbered_atoms": "1 is the centre, 2 leaves it, and 3 or an atom like it attacks, and parts from 4. Protons on N, O, S and halogens are free to move, so the names are of the starting forms.", "total_charge": -1, "method": {"search": "A learned potential (OrbMol-v2), with a correction for the solvent that we fitted to DFT, searched at random for the complexes, intermediates and saddles, with protons passing directly or by way of the other molecules. It kept only paths on which the named etchant breaks the named bond, though a water may bind the centre too, and which leave the cluster's other bonds whole. So an attack by another of the molecules, on another bond or on a capping group may be faster. Most of that search ran on a quicker network that we taught to copy the potential, which then refined the lowest. All structures are closed shells, so no path by way of radicals, or of the solid's own electrons and holes, was searched.", "structures_and_vibrations": "B3LYP-D4 in PySCF, in a C-PCM continuum of water with SMD's radii (but at least 2 Å for metals), then converged the lowest candidates, followed each saddle downhill to both its ends by relaxations in short steps, and gave the vibrations, by differences of its forces. Its basis is def2-SVP on H to F, and def2-TZVP on heavier atoms without the main groups' f functions, with diffuse functions on N, chalcogens and halogens. Every structure, vibration and energy here is from DFT or beyond. ", "energies": "Final energies are single points by PySCF, in the def2-TZVPD basis with density fitting, in SMD's continuum of water at 25 °C, with SMD18's radii for Br and I and at least 2 Å for each metal. Elements past Kr have def2's scalar-relativistic core potentials, and there is no other relativity, no spin–orbit coupling and no counterpoise correction. The second continuum is C-PCM, with 1.2 times the van der Waals radii (1.32 Å for H, and at least 2.4 Å for metals) and no surface tensions. The values in a vacuum are on the same structures. There most ions with two or more negative charges don't bind their last electrons, which only the basis holds in. CCSD(T) is a composite estimate of its basis limit in a vacuum, with ωB97M-V's solvation energy added: Hartree–Fock in quadruple zeta, MP2's correlation extrapolated from triple and quadruple zeta (both by PySCF), and Psi4's DLPNO-CCSD(T) less its local MP2 in triple zeta, with its normal cut-offs, but for a tight one on pairs and looser ones on triples. The bases are jun-cc-pV(n+d)Z for H, B to F and Al to Cl, cc-pwCVnZ for the d block, and aug-cc-pwCVnZ less its highest diffuse shell for the heavier p block, with core potentials from Cu on. The d block's outer cores and the heavier p block's d shells are correlated, and other cores are frozen. On 14 small reactions of ours, the local approximation was 0.014 eV (0.6% of their mean size) from canonical CCSD(T) on average, and at most 0.04 eV (3%), and bound every complex a little too weakly.", "charges_and_bond_orders": "Charges, Wiberg's bond orders (both in intrinsic atomic orbitals) and frontier levels are ωB97M-V's in SMD. Atoms are numbered by their lines in that point's own structure, and angles are in degrees.", "free_energies": "A free energy adds to each method's energy the zero-point and thermal terms of a rigid rotor and harmonic oscillator, with Grimme's free-rotor entropy for soft modes, at 1 mol/L. Each state is the lowest arrangement that was found for it, with no symmetry number or entropy of conformers, so values are for one bond. Changes of conformer and of hydrogen bonds, the moves of protons away from an intermediate's centre or within the reactants' and products' complexes, and a metal's uptake of water are all taken to be fast.", "barriers_and_rates": "The barrier is the largest rise in free energy along the path, from the separate reactants, their complex, or any intermediate that is reached before that rise's top. B3LYP-D4, with estimated thermal terms, judges which minima off the path are so reached. But where such a minimum seemed deep enough to raise the barrier, and its way in lay within about 30 kJ/mol of that top, ωB97M-V at 25 °C settles it for all methods. Every method's barrier is along the path that is lowest by ωB97M-V, which needn't be its own lowest. Rates are Eyring's, with no tunnelling or recrossing. The continuum is that of pure water at 25 °C at every temperature, which is a rough stand-in for a hot or concentrated bath, and its own entropy is counted in the energy. Bringing molecules together costs a gas's entropy here, so a barrier from the separate reactants probably grows too fast with temperature, by roughly 15 kJ/mol in 100 K, and these rates give no reliable activation energy."}, "known_errors": "These calculations missed their check against measurements, in every method. On 31 measured rates of molecules in water, ωB97M-V's barriers are 13 kJ/mol (17%) off on average, which is over a hundredfold in rate. It orders 49 of 53 clearly different pairs of molecules' rates rightly, but its differences are about as far off as the measured ones are large. Against 19 etch rates of Si, Ge and their compounds, each taken as one site's barrier, it's 27 kJ/mol (30%) off, and orders only 16 of 21 clear pairs rightly, so it doesn't predict selectivities. Its 22 activation energies are 30 kJ/mol (51%) too low on average. No molecule tested an oxidation, fluoride's attack on Si, or any bond of Si or Ge but Si–O, and nothing tested HfO₂, ZrO₂, a low-k film or any III–V compound but AlN. In our oxidations by peroxides, ωB97M-V is on average 14 kJ/mol (about 12% of the barrier) above CCSD(T) at 100 highest saddles whose O–O is over 1.7 Å, by up to 49, but on average level with it at 292 shorter ones. So a barrier with a long O–O is probably too high, and its choice between two mechanisms with unlike O–O lengths is unreliable. The products' complex is the lowest oxidised form that was found, which may lie further steps beyond the last saddle. In our own tests, three new searches in place of the one, with an earlier and less thorough way of following them up, moved 102 barriers by 4 kJ/mol (6%) on average, 13 of them by over 10, and by at most 26. Converging and vibrating the structures again in a triple-zeta basis on every atom moved 21 smaller cases' barriers by 1.2 kJ/mol (1.4%) on average, and by at most 4. The forces leave out the grid's response. Adding it, on a finer grid, moved 34 structures' free energies by 0.3 kJ/mol on average (0.4% of a typical barrier), and by at most 3.", "separate_reactants": {"about": "The zero of every level is the cluster alone at 1 mol/L, and the etchant together with its waters at 1 mol/L, each in the continuum. The etchant's waters are arranged as in a further search, for forms with fewer hydrogen bonds, whose softer vibrations lower the free energy. ", "cluster": {"centre": "Si2", "centre's_charge": 1.67, "centre's_neighbours": [{"atoms": "Si2–P5", "group": "PH₂, which leaves", "length_ang": 2.25, "bond_order": 0.91, "charge": -0.21}, {"atoms": "Si2–O1", "group": "OH", "length_ang": 1.644, "bond_order": 0.74, "charge": -0.92, "hydrogen_bonds_accepted": 0, "angle_from_the_leaving_atom": 110}, {"atoms": "Si2–O3", "group": "OH", "length_ang": 1.647, "bond_order": 0.73, "charge": -0.92, "hydrogen_bonds_accepted": 0, "angle_from_the_leaving_atom": 109}, {"atoms": "Si2–O4", "group": "OH", "length_ang": 1.64, "bond_order": 0.75, "charge": -0.91, "hydrogen_bonds_accepted": 0, "angle_from_the_leaving_atom": 117}], "highest_filled_eV": -9.519, "lowest_empty_eV": 0.674}, "etchant_with_its_waters": {"molecules": "HO₂⁻ + 3 H₂O", "highest_filled_eV": -8.871, "imaginary_modes_counted_as_real_per_cm": ["54i"]}}, "mechanism": "oxidation in several steps", "lowest_path_found": [{"point": "the reactants' complex", "molecules": "SiH₄PO₃⁻ + H₂O₂ + 3 H₂O", "free_energy_at_25_C_kJ_per_mol": {"ωB97M-V": -5.9, "PBE0-D3(BJ)": -10.3, "r²SCAN-D4": -12.7, "LC-ωPBE-D3(BJ)": -3.7, "CCSD(T)": -5.4, "ωB97M-V in C-PCM": -13.5}, "energy_without_thermal_terms_by_ωB97M-V_kJ_per_mol": -80.1, "centre": "Si2", "centre's_charge": 1.63, "centre's_neighbours": [{"atoms": "Si2–P5", "group": "PH₂, which leaves", "length_ang": 2.272, "bond_order": 0.85, "charge": -0.26}, {"atoms": "Si2–O1", "group": "O", "length_ang": 1.598, "bond_order": 0.91, "charge": -1.04, "hydrogen_bonds_accepted": 3, "angle_from_the_leaving_atom": 109}, {"atoms": "Si2–O3", "group": "OH", "length_ang": 1.658, "bond_order": 0.71, "charge": -0.94, "hydrogen_bonds_accepted": 0, "angle_from_the_leaving_atom": 108}, {"atoms": "Si2–O4", "group": "OH", "length_ang": 1.663, "bond_order": 0.71, "charge": -0.92, "hydrogen_bonds_accepted": 0, "angle_from_the_leaving_atom": 111}]}, {"point": "saddle 1", "what": "Between the two ends of its descents, Si2–O6 forms.", "unstable_mode_per_cm": "125i", "that_mode_mostly_changes": ["Si2–O6"], "free_energy_at_25_C_kJ_per_mol": {"ωB97M-V": 32.7, "PBE0-D3(BJ)": 36.7, "r²SCAN-D4": 28.3, "LC-ωPBE-D3(BJ)": 40.9, "CCSD(T)": 35.0, "ωB97M-V in C-PCM": 26.5}, "energy_without_thermal_terms_by_ωB97M-V_kJ_per_mol": -48.7, "centre": "Si2", "centre's_charge": 1.62, "centre's_neighbours": [{"atoms": "Si2–P5", "group": "PH₂, which leaves", "length_ang": 2.266, "bond_order": 0.86, "charge": -0.23}, {"atoms": "Si2–O1", "group": "OH", "length_ang": 1.654, "bond_order": 0.74, "charge": -0.94, "hydrogen_bonds_accepted": 0, "angle_from_the_leaving_atom": 119}, {"atoms": "Si2–O3", "group": "OH", "length_ang": 1.662, "bond_order": 0.72, "charge": -0.93, "hydrogen_bonds_accepted": 0, "angle_from_the_leaving_atom": 118}, {"atoms": "Si2–O4", "group": "OH", "length_ang": 1.697, "bond_order": 0.64, "charge": -0.95, "hydrogen_bonds_accepted": 0, "angle_from_the_leaving_atom": 100}, {"atoms": "Si2–O6", "group": "O(O)", "length_ang": 2.302, "bond_order": 0.23, "charge": -0.54, "hydrogen_bonds_accepted": 2, "angle_from_the_leaving_atom": 78}]}, {"point": "intermediate 1", "what": "an adduct", "molecules": "SiH₆PO₅⁻ + 3 H₂O", "free_energy_at_25_C_kJ_per_mol": {"ωB97M-V": 15.0, "PBE0-D3(BJ)": 18.8, "r²SCAN-D4": 11.2, "LC-ωPBE-D3(BJ)": 23.8, "CCSD(T)": 15.4, "ωB97M-V in C-PCM": 6.4}, "energy_without_thermal_terms_by_ωB97M-V_kJ_per_mol": -74.0, "centre": "Si2", "centre's_charge": 1.61, "centre's_neighbours": [{"atoms": "Si2–P5", "group": "PH₂, which leaves", "length_ang": 2.299, "bond_order": 0.81, "charge": -0.25}, {"atoms": "Si2–O1", "group": "OH", "length_ang": 1.703, "bond_order": 0.65, "charge": -0.89, "hydrogen_bonds_accepted": 1, "angle_from_the_leaving_atom": 122}, {"atoms": "Si2–O3", "group": "OH", "length_ang": 1.687, "bond_order": 0.69, "charge": -0.94, "hydrogen_bonds_accepted": 0, "angle_from_the_leaving_atom": 124}, {"atoms": "Si2–O4", "group": "OH", "length_ang": 1.744, "bond_order": 0.59, "charge": -0.97, "hydrogen_bonds_accepted": 0, "angle_from_the_leaving_atom": 88}, {"atoms": "Si2–O7", "group": "O(O)", "length_ang": 1.847, "bond_order": 0.48, "charge": -0.55, "hydrogen_bonds_accepted": 1, "angle_from_the_leaving_atom": 83}]}, {"point": "saddle 2", "what": "Between the two ends of its descents, Si2–P5 breaks.", "unstable_mode_per_cm": "142i", "that_mode_mostly_changes": ["Si2–P5"], "free_energy_at_25_C_kJ_per_mol": {"ωB97M-V": 27.6, "PBE0-D3(BJ)": 34.0, "r²SCAN-D4": 29.6, "LC-ωPBE-D3(BJ)": 44.6, "CCSD(T)": 29.6, "ωB97M-V in C-PCM": 16.6}, "energy_without_thermal_terms_by_ωB97M-V_kJ_per_mol": -54.2, "centre": "Si2", "centre's_charge": 1.83, "centre's_neighbours": [{"atoms": "Si2–P5", "group": "PH₂, which leaves", "length_ang": 3.0, "bond_order": 0.29, "charge": -0.63}, {"atoms": "Si2–O1", "group": "OH", "length_ang": 1.649, "bond_order": 0.75, "charge": -0.9, "hydrogen_bonds_accepted": 0, "angle_from_the_leaving_atom": 84}, {"atoms": "Si2–O3", "group": "OH", "length_ang": 1.661, "bond_order": 0.7, "charge": -0.88, "hydrogen_bonds_accepted": 1, "angle_from_the_leaving_atom": 82}, {"atoms": "Si2–O4", "group": "OH", "length_ang": 1.659, "bond_order": 0.71, "charge": -0.88, "hydrogen_bonds_accepted": 1, "angle_from_the_leaving_atom": 83}, {"atoms": "Si2–O6", "group": "O(O)", "length_ang": 1.704, "bond_order": 0.61, "charge": -0.59, "hydrogen_bonds_accepted": 0, "angle_from_the_leaving_atom": 174}]}, {"point": "intermediate 2", "what": "an intermediate with the bond broken and a new group on the centre", "molecules": "SiH₄O₅ + H₂P⁻ + 3 H₂O", "free_energy_at_25_C_kJ_per_mol": {"ωB97M-V": -4.9, "PBE0-D3(BJ)": -3.3, "r²SCAN-D4": -10.7, "LC-ωPBE-D3(BJ)": 9.5, "CCSD(T)": -5.6, "ωB97M-V in C-PCM": -18.1}, "energy_without_thermal_terms_by_ωB97M-V_kJ_per_mol": -72.7, "centre": "Si2", "centre's_charge": 1.94, "centre's_neighbours": [{"atoms": "Si2–P5", "group": "PH₂, which leaves", "length_ang": 4.453, "bond_order": 0, "charge": -0.64}, {"atoms": "Si2–O1", "group": "OH", "length_ang": 1.62, "bond_order": 0.79, "charge": -0.94, "hydrogen_bonds_accepted": 0, "angle_from_the_leaving_atom": 133}, {"atoms": "Si2–O3", "group": "OH", "length_ang": 1.626, "bond_order": 0.77, "charge": -0.94, "hydrogen_bonds_accepted": 0, "angle_from_the_leaving_atom": 118}, {"atoms": "Si2–O4", "group": "OH", "length_ang": 1.63, "bond_order": 0.77, "charge": -0.94, "hydrogen_bonds_accepted": 0, "angle_from_the_leaving_atom": 62}, {"atoms": "Si2–O6", "group": "O(O)", "length_ang": 1.682, "bond_order": 0.64, "charge": -0.59, "hydrogen_bonds_accepted": 0, "angle_from_the_leaving_atom": 49}], "imaginary_modes_counted_as_real_per_cm": ["89i"]}, {"point": "saddle 3", "what": "Between the two ends of its descents, P5–O7 forms and O6–O7 breaks.", "unstable_mode_per_cm": "500i", "that_mode_mostly_changes": ["O6–O7", "P5–O7"], "free_energy_at_25_C_kJ_per_mol": {"ωB97M-V": 45.0, "PBE0-D3(BJ)": 39.2, "r²SCAN-D4": 3.5, "LC-ωPBE-D3(BJ)": 79.5, "CCSD(T)": 34.6, "ωB97M-V in C-PCM": 38.1}, "energy_without_thermal_terms_by_ωB97M-V_kJ_per_mol": -22.5, "centre": "Si2", "centre's_charge": 1.93, "centre's_neighbours": [{"atoms": "Si2–P5", "group": "PH₂, which leaves", "length_ang": 5.057, "bond_order": 0, "charge": -0.65}, {"atoms": "Si2–O1", "group": "OH", "length_ang": 1.626, "bond_order": 0.78, "charge": -0.94, "hydrogen_bonds_accepted": 0, "angle_from_the_leaving_atom": 64}, {"atoms": "Si2–O3", "group": "OH", "length_ang": 1.637, "bond_order": 0.75, "charge": -0.91, "hydrogen_bonds_accepted": 0, "angle_from_the_leaving_atom": 100}, {"atoms": "Si2–O4", "group": "OH", "length_ang": 1.636, "bond_order": 0.76, "charge": -0.94, "hydrogen_bonds_accepted": 0, "angle_from_the_leaving_atom": 151}, {"atoms": "Si2–O6", "group": "O(O)", "length_ang": 1.658, "bond_order": 0.68, "charge": -0.64, "hydrogen_bonds_accepted": 1, "angle_from_the_leaving_atom": 56}], "other_changing_bonds": [{"atoms": "P5–O7", "length_ang": 2.845, "bond_order": 0.18}, {"atoms": "O6–O7", "length_ang": 1.641, "bond_order": 0.83}]}, {"point": "the products' complex", "molecules": "SiH₄O₄ + H₂PO⁻ + 3 H₂O", "free_energy_at_25_C_kJ_per_mol": {"ωB97M-V": -411.5, "PBE0-D3(BJ)": -401.3, "r²SCAN-D4": -411.4, "LC-ωPBE-D3(BJ)": -402.2, "CCSD(T)": -415.8, "ωB97M-V in C-PCM": -422.4}, "energy_without_thermal_terms_by_ωB97M-V_kJ_per_mol": -488.5, "centre": "Si2", "centre's_charge": 1.93, "centre's_neighbours": [{"atoms": "Si2–P5", "group": "PH₂(O), which leaves", "length_ang": 4.391, "bond_order": 0, "charge": 0.5}, {"atoms": "Si2–O1", "group": "OH", "length_ang": 1.639, "bond_order": 0.75, "charge": -0.95, "hydrogen_bonds_accepted": 0}, {"atoms": "Si2–O3", "group": "OH", "length_ang": 1.628, "bond_order": 0.76, "charge": -0.95, "hydrogen_bonds_accepted": 1}, {"atoms": "Si2–O4", "group": "OH", "length_ang": 1.636, "bond_order": 0.76, "charge": -0.95, "hydrogen_bonds_accepted": 0}, {"atoms": "Si2–O8", "group": "OH", "length_ang": 1.646, "bond_order": 0.73, "charge": -0.92, "hydrogen_bonds_accepted": 0}], "imaginary_modes_counted_as_real_per_cm": ["41i"]}], "barrier": {"at_25_C_kJ_per_mol": {"ωB97M-V": 50.8, "PBE0-D3(BJ)": 49.5, "r²SCAN-D4": 42.3, "LC-ωPBE-D3(BJ)": 83.2, "CCSD(T)": 40.4, "ωB97M-V in C-PCM": 56.2}, "range_over_the_methods_kJ_per_mol": 42.8, "that_range_as_percent_of_ωB97M-V's_barrier": 84, "by_ωB97M-V_it_runs": "from the reactants' complex to saddle 3", "its_parts_by_ωB97M-V_kJ_per_mol": {"energy_in_a_vacuum": 113.8, "the_continuum": -56.2, "zero_point_energy": -9.8, "thermal_enthalpy": 0.2, "minus_T_times_entropy": 2.8}, "the_same_rise_by_the_structures'_B3LYP-D4_kJ_per_mol": 48.2}, "rates": [{"celsius": 25, "barrier_by_ωB97M-V_kJ_per_mol": 50.8, "log10_of_the_rate_per_second_with_1_mol_per_L_of_etchant": {"ωB97M-V": 3.9, "PBE0-D3(BJ)": 4.1, "r²SCAN-D4": 5.4, "LC-ωPBE-D3(BJ)": -1.8, "CCSD(T)": 5.7, "ωB97M-V in C-PCM": 3.0}, "log10_of_the_dilute_rate_constant_from_the_separate_reactants_by_ωB97M-V_L_per_mol_s": 4.9}, {"celsius": 80, "barrier_by_ωB97M-V_kJ_per_mol": 56.1, "log10_of_the_rate_per_second_with_1_mol_per_L_of_etchant": {"ωB97M-V": 4.6, "PBE0-D3(BJ)": 5.4, "r²SCAN-D4": 6.4, "LC-ωPBE-D3(BJ)": -0.5, "CCSD(T)": 5.9, "ωB97M-V in C-PCM": 4.5}}], "another_path": {"mechanism": "oxidation in several steps", "points": ["the reactants' complex", "saddle 1", "intermediate 1", {"point": "saddle 4", "what": "Between the two ends of its descents, P5–O6 forms, Si2–P5 breaks, O6–O7 breaks and H13 moves from O4 to O7.", "unstable_mode_per_cm": "429i", "that_mode_mostly_changes": ["O6–O7", "P5–O6"], "free_energy_at_25_C_kJ_per_mol": {"ωB97M-V": 52.9, "PBE0-D3(BJ)": 39.1, "r²SCAN-D4": 5.3, "LC-ωPBE-D3(BJ)": 79.0, "CCSD(T)": 35.9, "ωB97M-V in C-PCM": 42.1}, "energy_without_thermal_terms_by_ωB97M-V_kJ_per_mol": -29.6, "centre": "Si2", "centre's_charge": 1.73, "centre's_neighbours": [{"atoms": "Si2–P5", "group": "PH₂, which leaves", "length_ang": 2.531, "bond_order": 0.52, "charge": -0.33}, {"atoms": "Si2–O1", "group": "OH", "length_ang": 1.687, "bond_order": 0.66, "charge": -0.89, "hydrogen_bonds_accepted": 1, "angle_from_the_leaving_atom": 90}, {"atoms": "Si2–O3", "group": "OH", "length_ang": 1.676, "bond_order": 0.69, "charge": -0.92, "hydrogen_bonds_accepted": 0, "angle_from_the_leaving_atom": 90}, {"atoms": "Si2–O4", "group": "OH", "length_ang": 1.698, "bond_order": 0.64, "charge": -0.91, "hydrogen_bonds_accepted": 1, "angle_from_the_leaving_atom": 170}, {"atoms": "Si2–O6", "group": "O(O)", "length_ang": 1.697, "bond_order": 0.67, "charge": -0.6, "hydrogen_bonds_accepted": 0, "angle_from_the_leaving_atom": 73}], "other_changing_bonds": [{"atoms": "P5–O6", "length_ang": 2.605, "bond_order": 0.17}, {"atoms": "O6–O7", "length_ang": 1.668, "bond_order": 0.8}]}, "the products' complex"], "barrier_at_25_C_kJ_per_mol": {"ωB97M-V": 58.8, "PBE0-D3(BJ)": 49.4, "r²SCAN-D4": 40.9, "LC-ωPBE-D3(BJ)": 82.7, "CCSD(T)": 41.3, "ωB97M-V in C-PCM": 55.6}}, "net_reaction": {"about": "That bond's reaction with the neutral reagent, between separate molecules in the continuum with no explicit water, each at 1 mol/L but for water, which is pure. The path's own products may differ from these, as by taking up water. Against eight measured equilibria, ωB97M-V's net reactions are 28 kJ/mol (109%) too favourable for the four in which HF replaces a borate's OH, and 6 (47%) off on average for the rest.", "smiles": "OO + O[Si](O)(O)P >> O + O[Si](O)(O)OP", "free_energy_at_25_C_kJ_per_mol": {"ωB97M-V": -405.9, "PBE0-D3(BJ)": -384.5, "r²SCAN-D4": -391.5, "LC-ωPBE-D3(BJ)": -397.1, "CCSD(T)": -412.0, "ωB97M-V in C-PCM": -409.7}, "energy_without_thermal_terms_by_ωB97M-V_kJ_per_mol": -422.5}, "other_saddles_or_held_points": {"about": "These are the structures' own B3LYP-D4 energies, with no thermal terms, above the reactants' complex. None is on the paths above.", "list": [{"between": ["an intermediate with the bond broken and a new group on the centre", "an adduct"], "is_a_saddle": true, "energy_kJ_per_mol": 54.7, "changing_bonds_ang": ["Si–P 2.86"]}, {"between": ["the products' complex", "an intermediate with the bond broken and a new group on the centre"], "is_a_saddle": true, "energy_kJ_per_mol": 55.5, "changing_bonds_ang": ["P–O 2.80", "O–O 1.65"]}, {"between": ["the reactants' complex", "an adduct"], "is_a_saddle": true, "energy_kJ_per_mol": 70.0, "changing_bonds_ang": ["Si–O 2.07", "O–H 1.39", "O–H 1.08"]}]}, "starts_in_the_search": 6944, "series": ["Si(OH)₃ bound to a dopant, in which what changes is the group that leaves", "Si(OH)₃–PH₂ with each etchant"], "structures_ang": {"the separate cluster": ["O 1.069 0.463 -1.525", "Si 0.269 0.329 -0.095", "O -0.552 1.698 0.315", "O 1.518 0.201 0.961", "P -1.183 -1.387 -0.182", "H 0.553 0.509 -2.344", "H -1.423 1.864 -0.079", "H 1.319 0.126 1.906", "H -0.172 -2.386 -0.179", "H -1.397 -1.416 1.223"], "the reactants' complex": ["O -0.667 0.585 -0.188", "Si 0.687 0.666 -1.033", "O 0.804 -0.554 -2.150", "O 0.823 2.005 -2.009", "P 2.455 0.484 0.382", "O -0.777 -2.488 -0.904", "O -1.924 -1.673 -0.572", "O 0.321 -2.662 1.534", "O -0.558 -0.211 2.331", "O -2.464 2.551 -0.239", "H -0.586 0.165 1.400", "H 0.343 -1.371 -1.854", "H 0.924 2.862 -1.568", "H 3.429 1.025 -0.501", "H 2.213 1.712 1.059", "H -1.503 -0.759 -0.435", "H 1.285 -2.606 1.442", "H -0.345 -2.634 -0.011", "H 0.052 -1.777 1.898", "H 0.109 0.313 2.799", "H -2.832 2.554 -1.134", "H -1.788 1.814 -0.246"], "saddle 1": ["O 0.484 -2.286 -0.919", "Si 1.008 -0.771 -1.329", "O -0.093 0.257 -2.030", "O 1.826 -1.285 -2.724", "P 2.730 0.142 -0.173", "O 0.018 -0.243 0.681", "O -0.848 -1.326 1.138", "O 0.991 0.477 3.061", "O -3.301 -0.376 0.279", "O -1.544 1.697 -0.040", "H -0.093 -2.263 -0.122", "H -0.618 0.832 -1.439", "H 2.255 -0.578 -3.226", "H 2.074 1.319 0.267", "H 3.364 0.761 -1.286", "H -1.753 -1.048 0.841", "H 0.673 0.218 2.149", "H 1.940 0.631 2.951", "H -3.936 -0.300 1.008", "H -2.914 0.524 0.181", "H -1.353 2.572 0.329", "H -0.911 1.046 0.402"], "intermediate 1": ["O 0.809 0.043 -1.296", "Si 1.077 -1.364 -0.375", "O 0.321 -2.740 -0.991", "O 2.598 -1.777 -1.121", "P 2.166 -1.298 1.649", "O -1.699 -1.282 0.052", "O -0.404 -0.973 0.656", "O -0.935 1.243 2.079", "O -1.759 0.873 -1.597", "O -2.011 2.939 0.246", "H 1.481 0.176 -1.980", "H -0.636 -2.717 -0.812", "H 2.498 -2.266 -1.952", "H 3.278 -0.520 1.232", "H 1.492 -0.226 2.287", "H -0.683 0.430 1.559", "H -0.110 1.536 2.494", "H -1.582 2.394 0.955", "H -1.858 -0.496 -0.541", "H -0.785 0.705 -1.602", "H -1.872 1.660 -1.013", "H -1.387 3.660 0.070"], "saddle 2": ["O 1.970 -0.488 -1.951", "Si 0.889 -0.454 -0.708", "O 0.388 -1.869 0.003", "O 0.801 0.936 0.194", "P 3.317 -0.977 0.973", "O -0.563 -0.320 -1.589", "O -0.606 0.902 -2.369", "O -2.058 -1.564 1.372", "O -1.720 1.211 1.399", "O -2.595 2.107 -1.020", "H 2.892 -0.517 -1.646", "H 1.066 -2.243 0.590", "H 1.581 1.066 0.759", "H 4.310 -0.714 -0.019", "H 3.432 0.320 1.561", "H -1.354 1.387 -1.915", "H -1.208 -1.764 0.920", "H -1.979 -1.975 2.246", "H -1.934 0.251 1.464", "H -0.791 1.210 1.082", "H -2.385 1.781 -0.106", "H -3.453 1.713 -1.240"], "intermediate 2": ["O 2.049 0.555 1.995", "Si 1.289 0.553 0.564", "O 2.328 1.119 -0.551", "O 0.724 -0.945 0.262", "P -2.989 0.151 -0.605", "O 0.043 1.681 0.514", "O -0.985 1.333 1.489", "O 1.367 0.720 -3.036", "O 0.899 -0.718 4.064", "O -0.510 -1.109 -2.163", "H 1.630 0.078 2.760", "H 2.051 1.013 -1.502", "H 0.271 -1.099 -0.606", "H -3.914 -0.761 -0.021", "H -3.989 1.044 -1.088", "H -1.735 0.983 0.878", "H 1.992 0.283 -3.634", "H 0.672 0.043 -2.852", "H 0.934 -1.681 3.948", "H -0.049 -0.510 4.066", "H -0.666 -1.958 -2.605", "H -1.412 -0.775 -1.879"], "saddle 3": ["O -1.177 -0.613 1.244", "Si -1.649 -0.625 -0.312", "O -3.272 -0.417 -0.256", "O -1.352 -2.038 -1.081", "P -0.121 3.854 1.471", "O -0.862 0.522 -1.214", "O -1.052 1.949 -0.427", "O 1.306 0.328 1.696", "O 1.896 0.010 -0.983", "O 1.299 -2.744 -1.248", "H -0.266 -0.272 1.459", "H -3.775 -0.515 -1.078", "H -0.412 -2.332 -1.162", "H -0.408 2.986 2.567", "H 1.264 3.497 1.456", "H -0.252 2.074 0.151", "H 1.202 1.285 1.833", "H 1.648 0.245 0.770", "H 1.850 -0.963 -1.098", "H 0.984 0.301 -1.205", "H 1.560 -3.210 -2.058", "H 1.589 -3.321 -0.522"], "the products' complex": ["O 0.314 -0.752 -1.690", "Si 1.475 -0.237 -0.654", "O 0.892 0.010 0.846", "O 2.146 1.104 -1.307", "P -2.287 1.538 0.753", "O 0.495 3.220 -0.955", "O -0.736 1.898 0.974", "O 2.655 -1.368 -0.460", "O -1.555 -2.407 -0.606", "O -0.509 -2.076 1.909", "H -0.373 -1.375 -1.336", "H 0.200 0.806 0.939", "H 1.599 1.934 -1.250", "H -2.512 0.479 1.699", "H -2.263 0.593 -0.332", "H -0.022 2.808 -0.198", "H 3.017 -1.788 -1.253", "H 0.934 3.995 -0.574", "H -1.254 -2.369 0.337", "H -2.388 -1.910 -0.617", "H 0.064 -1.327 1.606", "H 0.107 -2.777 2.169"], "saddle 4": ["O 1.220 0.890 0.559", "Si 1.140 -0.213 -0.715", "O 2.326 0.023 -1.877", "O -0.076 0.610 -1.566", "P 2.685 -1.775 0.541", "O 0.310 -1.680 -0.523", "O -1.231 -1.689 -1.162", "O -1.588 2.720 -0.776", "O -2.489 -0.993 1.202", "O -1.268 1.414 1.677", "H 1.936 0.755 1.196", "H 3.214 -0.287 -1.649", "H -0.812 -0.026 -1.704", "H 2.706 -2.951 -0.252", "H 1.879 -2.322 1.572", "H -1.714 -1.508 -0.316", "H -0.969 2.013 -1.096", "H -1.073 3.540 -0.806", "H -2.244 -1.578 1.934", "H -2.058 -0.124 1.415", "H -1.553 1.978 0.923", "H -0.340 1.203 1.424"]}, "run_times": ["search by a learned potential (OrbMol-v2) plus a model of solvation, 3 runs (11 to 22 atoms): 63 to 1,110 s each on 16 vCPUs (AMD EPYC).", "convergence of saddles, with the descents to their ends, by B3LYP-D4 in C-PCM water, in PySCF, 7 runs (22 atoms): 382 to 701 s each on 8 vCPUs (AMD EPYC).", "relaxation of the lowest candidates by B3LYP-D4 in C-PCM water, in PySCF, 5 runs (22 atoms): 144 to 491 s each on 8 vCPUs (AMD EPYC).", "vibrations by B3LYP-D4 in C-PCM water, in PySCF, 8 runs (22 atoms): 438 to 771 s each on 16 vCPUs (AMD EPYC, Intel Xeon).", "def2-TZVPD single points in PySCF, in four functionals in SMD water, and in ωB97M-V also in C-PCM and a vacuum, 15 runs (3 to 22 atoms): 18 to 951 s each on 4 vCPUs (AMD EPYC, Intel Xeon).", "search by a learned potential (OrbMol-v2) plus a model of solvation, 3 runs (3 to 10 atoms): 10 to 146 s each on 4 vCPUs (AMD EPYC).", "relaxation of the lowest candidates by B3LYP-D4 in C-PCM water, in PySCF, 5 runs (3 to 12 atoms): 17 to 139 s each on 4 vCPUs (AMD EPYC, Intel Xeon).", "vibrations by B3LYP-D4 in C-PCM water, in PySCF, 5 runs (3 to 12 atoms): 7 to 170 s each on 4 vCPUs (AMD EPYC, Intel Xeon)."]}